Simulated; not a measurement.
{"material": "amorphous SiO₂/largely crystalline HfO₂ with an oxide layer of 75% Ta and 25% Be", "family": "dipole layers between amorphous silica and largely crystalline hafnia", "design": {"dopant": "Ta", "codopant": "Be", "share": 25}, "added_cations_1e14_per_cm2": {"Be": 1.81, "Ta": 5.44}, "method": "Learned potentials made this structure. NEP89 quenched the two films, and PET-MAD relaxed them, and then, with every mass set to 25 u, melted the middle of the stack at 5000 K, held it at 3200 K for 4.5 ps, cooled it to 1400 K in 9 ps and then to 100 K, and relaxed it. r²SCAN at 500 eV (PAW, Γ point, dipole correction) then relaxed it for up to 12 steps, towards 0.12 eV/Å. Atoms tagged 0 stayed where the potentials put them, and those tagged 2 moved as one body. The undoped stacks' and crystalline oxides' values were calculated beforehand in the DFT code, with the same PAW files. A threshold shift is the vacuum step of a blank, which is the same stack with a layer of HfO₂, less this stack's.", "check_against_measurements": "This method missed its check: for six elements, differences between mean shifts were 0.32 V off, where 0.25 was allowed and predicting no change gives 0.44. That supports a large change's direction, and not its size. The other quantities are unchecked. No measured shift was compared for Be.", "limits": "There is no silicon channel, gate metal or fixed charge, and the layer was put at the interface by hand. The potentials have no explicit long-range electrostatics. PET-MAD's energies favour large dipoles more than r²SCAN's do, so it probably exaggerates differences between layers. The slab's free faces can set its gap. The melt's height is fixed by an assumed volume for each oxide, which the added thickness mostly repeats.", "note": "This is one small glass. Its step scatters from glass to glass by 0.6 to 1.2 V, depending on the layer, so only the mean of many is a prediction. A state's shares are as the DFT code divides it among the atoms, and another division would give other shares.", "zero_of_the_shifts": "The blank only adds HfO₂ to HfO₂, which should shift nothing, yet its vacuum step lies 0.26 ± 0.05 V from that of the stack with no layer, for an unknown cause. So the zero of these shifts is unsure by about that much, and those from the blank were mostly more negative than the measured ones. This layer's mean shift is negative from the blank and positive from the stack with no layer, so the calculation doesn't show which way it moves a threshold.", "threshold_shift_of_all_cells_V": {"mean": -0.051, "standard_error": 0.069, "cells": 128, "mean_from_the_stack_with_no_layer": 0.214}, "r2SCAN": {"vacuum_step_hafnia_less_silica_eV": -0.844, "slab_gap_eV": 3.704, "highest_filled_state_shares": {"O": 0.94, "Si": 0.0, "Hf": 0.05, "Be": 0.0, "Ta": 0.0}, "lowest_empty_state_shares": {"O": 0.36, "Si": 0.0, "Hf": 0.09, "Be": 0.0, "Ta": 0.55}, "threshold_shift_V": -0.947, "largest_force_left_eV_per_angstrom": 0.108, "dopants": {"Be": {"effective_coordination_number": 3.39, "oxygen_bond_angstrom": 1.581, "share_of_its_oxygens_on_Si": 0.0, "share_of_its_oxygens_on_Hf": 0.71}, "Ta": {"effective_coordination_number": 4.96, "oxygen_bond_angstrom": 1.93, "share_of_its_oxygens_on_Si": 0.08, "share_of_its_oxygens_on_Hf": 0.69}}, "Si_O_Si_bridges": 47, "oxygens_on_one_Si": 2, "O_O_bonds": 0}, "structure_from_the_learned_potentials": {"cell_angstrom": [10.5, 10.5, 29.0], "elements": "O O Si O Si O Si O O O O Si O Si O O Si O O O O O O Si O O O O Si O O O Si Si Si O O Si O O Si O Si O O Si Si O O Si O Si Si O Si Si O O O O O O O O O O O Si O O Si Si Hf O O Hf O Hf Hf O O O O O O Hf O Hf O O O O O Hf Hf O Hf Hf O O Hf Hf O O Hf Hf Hf O O Hf O Hf O O O O O O Hf Hf O O O Hf O Hf O O O O O O O O O O O O Hf O O O Hf Hf Be O O O O O Ta O O Be O O O O O Ta Ta Ta O O O Ta O O Ta", "tags": "1110001100010010101011111100111101111010010011000101000010111001101101012222221122122222112122221221112112112121112222121212112111211111211211211111111111111111111111111", "positions_angstrom": [[6.91, 2.492, 10.326], [3.313, 5.55, 10.013], [0.437, 6.262, 10.734], [10.055, 2.446, 8.892], [4.059, 4.326, 5.942], [10.076, 6.903, 7.733], [3.123, 6.101, 11.532], [7.975, 4.381, 16.178], [9.13, 8.247, 5.855], [6.52, 6.773, 7.697], [8.006, 0.011, 5.787], [4.326, 8.718, 10.527], [5.602, 4.932, 5.876], [1.937, 6.441, 5.634], [1.12, 7.329, 9.688], [5.473, 0.71, 6.524], [7.454, 5.152, 12.051], [7.048, 4.171, 7.929], [7.225, 6.777, 12.143], [9.766, 10.467, 7.64], [8.929, 0.401, 10.094], [5.549, 7.986, 9.795], [3.517, 9.483, 9.324], [3.018, 0.535, 9.248], [4.956, 3.797, 9.434], [9.709, 6.988, 11.458], [3.003, 5.303, 5.096], [2.064, 6.485, 7.259], [8.912, 0.217, 11.69], [6.605, 3.841, 12.588], [2.114, 3.403, 9.225], [3.912, 5.37, 12.732], [3.913, 1.186, 6.368], [8.29, 7.749, 11.345], [6.571, 3.853, 9.468], [4.741, 9.83, 11.641], [1.54, 5.966, 11.876], [9.46, 9.825, 6.15], [7.337, 4.967, 10.417], [7.665, 1.368, 7.981], [1.809, 9.397, 5.891], [8.061, 7.859, 9.735], [6.841, 5.403, 6.873], [6.835, 9.361, 7.9], [8.337, 9.229, 12.01], [0.596, 3.329, 9.82], [6.793, 7.977, 8.755], [0.389, 10.054, 5.366], [3.007, 0.001, 5.659], [4.156, 0.837, 11.761], [3.948, 2.685, 5.65], [3.471, 4.292, 9.015], [1.074, 7.456, 8.094], [0.328, 6.162, 5.329], [9.141, 1.09, 8.656], [9.542, 6.713, 6.207], [9.859, 2.732, 14.886], [3.537, 4.511, 7.422], [3.996, 1.376, 10.237], [5.301, 1.704, 12.471], [0.033, 4.847, 10.017], [3.166, 1.264, 7.814], [1.465, 8.93, 7.454], [0.741, 2.624, 11.289], [3.502, 7.663, 11.411], [2.218, 7.992, 5.129], [9.505, 9.038, 17.863], [6.702, 2.325, 11.942], [8.254, 5.712, 6.094], [10.472, 0.322, 12.192], [6.946, 0.243, 7.03], [1.235, 1.084, 11.5], [9.846, 8.835, 23.467], [2.843, 2.338, 21.898], [8.092, 4.742, 23.894], [8.095, 0.928, 22.378], [9.841, 2.34, 21.895], [4.594, 0.928, 22.382], [4.522, 5.101, 18.508], [1.3, 7.967, 16.397], [2.843, 7.586, 21.882], [1.094, 9.98, 23.899], [7.974, 6.477, 19.946], [8.098, 9.984, 23.9], [9.845, 5.058, 22.079], [6.345, 8.837, 23.471], [6.343, 10.313, 22.089], [1.096, 6.174, 22.362], [5.648, 6.805, 18.031], [6.405, 4.318, 18.423], [4.591, 9.983, 23.904], [3.107, 9.572, 18.156], [9.85, 7.586, 21.879], [2.845, 3.591, 23.48], [6.344, 3.594, 23.475], [8.092, 2.298, 23.851], [2.763, 2.539, 19.835], [9.843, 3.592, 23.477], [9.846, 10.312, 22.083], [7.978, 6.943, 16.843], [5.974, 7.602, 16.137], [8.233, 5.191, 18.231], [4.596, 2.296, 23.855], [4.57, 3.668, 19.993], [6.288, 7.801, 19.708], [1.094, 0.927, 22.377], [9.937, 2.57, 19.787], [1.194, 6.438, 20.26], [1.094, 7.538, 23.837], [9.832, 7.992, 19.739], [1.095, 4.736, 23.895], [1.109, 5.18, 18.693], [2.762, 6.56, 18.116], [9.739, 1.354, 18.119], [6.344, 5.059, 22.074], [8.097, 7.544, 23.833], [6.34, 2.339, 21.895], [2.846, 5.056, 22.081], [2.76, 7.946, 19.758], [8.095, 6.177, 22.36], [4.557, 6.434, 20.226], [4.596, 4.74, 23.895], [9.964, 4.06, 18.174], [2.844, 8.835, 23.47], [1.144, 1.31, 20.234], [8.061, 0.021, 18.437], [1.09, 2.293, 23.852], [4.596, 9.046, 20.042], [8.456, 0.453, 16.187], [8.174, 1.208, 20.177], [6.346, 7.589, 21.881], [5.599, 6.05, 14.948], [1.092, 3.802, 20.15], [6.213, 9.355, 18.107], [1.058, 8.917, 19.85], [8.236, 3.755, 19.936], [4.598, 7.543, 23.833], [8.034, 9.053, 19.902], [6.466, 2.783, 19.817], [2.844, 10.311, 22.086], [6.322, 1.299, 18.392], [4.555, 1.111, 20.32], [4.595, 6.175, 22.36], [2.598, 9.628, 16.235], [2.652, 7.03, 16.487], [4.469, 4.14, 16.534], [3.604, 1.611, 18.15], [7.949, 1.352, 12.392], [2.621, 0.893, 12.368], [1.544, 0.55, 9.967], [4.734, 0.05, 18.75], [3.313, 3.2, 14.575], [6.657, 9.128, 15.235], [8.029, 9.696, 15.323], [2.676, 5.88, 15.411], [8.738, 4.921, 13.068], [10.085, 6.571, 18.26], [0.792, 0.029, 15.708], [3.57, 0.808, 15.796], [9.199, 4.501, 14.87], [4.043, 4.995, 14.646], [9.813, 7.698, 16.43], [10.225, 5.884, 15.526], [3.886, 8.108, 16.025], [2.699, 3.959, 18.221], [10.193, 1.375, 16.228], [1.325, 2.47, 16.601], [9.227, 8.716, 15.057], [3.176, 2.589, 16.394]]}, "structure_after_r2SCAN": {"cell_angstrom": [10.5, 10.5, 29.0], "elements": "O O Si O Si O Si O O O O Si O Si O O Si O O O O O O Si O O O O Si O O O Si Si Si O O Si O O Si O Si O O Si Si O O Si O Si Si O Si Si O O O O O O O O O O O Si O O Si Si Hf O O Hf O Hf Hf O O O O O O Hf O Hf O O O O O Hf Hf O Hf Hf O O Hf Hf O O Hf Hf Hf O O Hf O Hf O O O O O O Hf Hf O O O Hf O Hf O O O O O O O O O O O O Hf O O O Hf Hf Be O O O O O Ta O O Be O O O O O Ta Ta Ta O O O Ta O O Ta", "tags": "1110001100010010101011111100111101111010010011000101000010111001101101012222221122122222112122221221112112112121112222121212112111211111211211211111111111111111111111111", "positions_angstrom": [[6.952, 2.51, 10.31], [3.333, 5.647, 9.828], [0.506, 6.252, 10.718], [10.055, 2.446, 8.892], [4.059, 4.326, 5.942], [10.076, 6.903, 7.733], [3.211, 6.091, 11.382], [8.65, 4.107, 15.666], [9.13, 8.247, 5.855], [6.52, 6.773, 7.697], [8.006, 0.011, 5.787], [4.326, 8.73, 10.517], [5.602, 4.932, 5.876], [1.937, 6.441, 5.634], [1.163, 7.334, 9.678], [5.473, 0.71, 6.524], [7.515, 5.126, 11.989], [7.048, 4.171, 7.929], [7.384, 6.75, 12.143], [9.766, 10.467, 7.64], [8.94, 0.388, 10.075], [5.567, 8.004, 9.813], [3.532, 9.491, 9.305], [3.032, 0.539, 9.247], [4.928, 3.741, 9.43], [9.834, 7.056, 11.447], [3.003, 5.303, 5.096], [2.064, 6.485, 7.259], [8.956, 0.216, 11.664], [6.641, 3.831, 12.602], [2.116, 3.408, 9.243], [4.217, 5.299, 12.332], [3.913, 1.186, 6.368], [8.386, 7.75, 11.319], [6.536, 3.848, 9.451], [4.709, 9.823, 11.657], [1.65, 5.861, 11.8], [9.46, 9.825, 6.15], [7.227, 5.002, 10.381], [7.665, 1.368, 7.981], [1.809, 9.397, 5.891], [8.083, 7.838, 9.716], [6.841, 5.403, 6.873], [6.835, 9.361, 7.9], [8.376, 9.237, 11.967], [0.589, 3.341, 9.812], [6.793, 7.977, 8.755], [0.389, 10.054, 5.366], [3.007, 0.001, 5.659], [4.179, 0.85, 11.756], [3.948, 2.685, 5.65], [3.468, 4.286, 8.994], [1.074, 7.456, 8.094], [0.328, 6.162, 5.329], [9.141, 1.09, 8.656], [9.542, 6.713, 6.207], [10.548, 2.528, 14.302], [3.537, 4.511, 7.422], [4.024, 1.367, 10.226], [5.387, 1.664, 12.419], [0.034, 4.865, 9.982], [3.166, 1.264, 7.814], [1.465, 8.93, 7.454], [0.727, 2.639, 11.282], [3.476, 7.678, 11.376], [2.218, 7.992, 5.129], [10.152, 8.816, 17.252], [6.768, 2.315, 11.92], [8.254, 5.712, 6.094], [10.509, 0.307, 12.166], [6.946, 0.243, 7.03], [1.255, 1.107, 11.488], [10.539, 8.669, 22.859], [3.536, 2.172, 21.29], [8.784, 4.576, 23.286], [8.788, 0.762, 21.77], [10.534, 2.174, 21.287], [5.286, 0.762, 21.774], [5.206, 4.902, 17.93], [1.942, 7.745, 15.833], [3.536, 7.42, 21.274], [1.787, 9.814, 23.291], [8.656, 6.297, 19.354], [8.79, 9.818, 23.292], [10.538, 4.892, 21.471], [7.038, 8.671, 22.863], [7.036, 10.146, 21.481], [1.789, 6.007, 21.754], [6.322, 6.607, 17.445], [7.078, 4.127, 17.842], [5.284, 9.817, 23.296], [3.784, 9.379, 17.556], [10.542, 7.42, 21.271], [3.538, 3.425, 22.872], [7.037, 3.428, 22.867], [8.785, 2.132, 23.243], [3.437, 2.355, 19.229], [10.536, 3.426, 22.869], [10.539, 10.146, 21.475], [8.629, 6.718, 16.244], [6.599, 7.422, 15.567], [8.922, 4.983, 17.663], [5.289, 2.13, 23.247], [5.24, 3.48, 19.395], [6.974, 7.613, 19.114], [1.787, 0.761, 21.769], [10.621, 2.378, 19.178], [1.868, 6.267, 19.652], [1.787, 7.371, 23.229], [10.515, 7.798, 19.129], [1.788, 4.57, 23.287], [1.792, 4.994, 18.089], [3.452, 6.394, 17.559], [10.385, 1.139, 17.537], [7.037, 4.893, 21.466], [8.79, 7.378, 23.225], [7.032, 2.173, 21.287], [3.539, 4.89, 21.473], [3.432, 7.779, 19.165], [8.788, 6.011, 21.752], [5.253, 6.24, 19.626], [5.289, 4.574, 23.288], [10.656, 3.856, 17.579], [3.537, 8.668, 22.862], [1.835, 1.129, 19.621], [8.728, -0.172, 17.841], [1.783, 2.127, 23.244], [5.28, 8.863, 19.454], [9.084, 0.251, 15.615], [8.846, 1.036, 19.578], [7.039, 7.423, 21.273], [6.206, 5.846, 14.417], [1.783, 3.625, 19.541], [6.886, 9.143, 17.51], [1.728, 8.744, 19.221], [8.921, 3.57, 19.333], [5.291, 7.377, 23.225], [8.716, 8.872, 19.31], [7.142, 2.583, 19.214], [3.537, 10.145, 21.478], [6.997, 1.099, 17.789], [5.271, 0.935, 19.717], [5.288, 6.009, 21.752], [3.222, 9.409, 15.648], [3.303, 6.851, 15.965], [5.182, 3.804, 15.931], [4.288, 1.397, 17.566], [8.031, 1.376, 12.366], [2.641, 0.938, 12.347], [1.559, 0.575, 9.957], [5.414, -0.149, 18.161], [3.737, 3.041, 14.049], [7.274, 8.954, 14.687], [8.653, 9.499, 14.758], [3.331, 5.623, 15.017], [8.965, 4.702, 12.632], [10.75, 6.361, 17.655], [1.413, -0.196, 15.115], [4.186, 0.595, 15.178], [9.788, 4.264, 14.304], [4.654, 4.759, 14.167], [10.442, 7.481, 15.816], [10.814, 5.681, 14.877], [4.518, 7.911, 15.443], [3.385, 3.776, 17.6], [10.833, 1.16, 15.641], [1.948, 2.202, 16.138], [9.84, 8.519, 14.467], [3.789, 2.351, 15.823]]}, "run_times": ["melt and quench of 2 cells with the learned potential PET-MAD, 64 runs (169 atoms): 2,091 to 5,476 s each on 4 vCPUs (AMD EPYC, Intel Xeon).", "r²SCAN relaxation, 128 runs (169 atoms): 141 to 1,250 s each on 16 vCPUs (AMD EPYC, Intel Xeon).", "HSE06 single point, 4 runs (169 atoms): 439 to 1,078 s each on 16 vCPUs (AMD EPYC, Intel Xeon)."]}